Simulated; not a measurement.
{"formula": "AgScCr2O7", "space_group": "C2", "property": "Bader charges", "method": {"name": "r²SCAN+U (U = 1 eV on Cr), with Bader's analysis of the density", "program": "our DFT code", "known_error": "In our tests on over 100 crystals, our DFT code's and VASP's mean charges of an element differed by 0.01 e in the median, and by about 0.3 e at most, in perchlorates, where our DFT code's match a calculation with all the electrons."}, "notes": ["Sites are numbered by element in the order of the structure's list, and are given only where an element's atoms differ by 0.05 e or more.", "A Bader charge is not an oxidation state: in a salt it's usually smaller, and in an alloy it also counts how the atoms share the space.", "Our own script averages the atoms' charges, and gives any maximum of the density on a bond between two like atoms of a non-metal or metalloid to those atoms.", "Electrons between the atoms, as in an electride, count as an atom's unless the density has a maximum there.", "The remaining notes are on the crystal's structure and ground state.", "r²SCAN+U can choose the wrong magnetic order, or give one to a crystal that really has none."], "caution": "The crystal's structure or ground state is in some doubt; see the notes after the results.", "values": {"mean_charges_e": {"Ag": 0.8, "Sc": 2.16, "Cr": 2.13, "O": -1.03}, "charges_of_unlike_sites_e": {"O1": -1.0, "O2": -1.04, "O3": -1.02, "O4": -1.06}, "mean_basin_volumes_Å3": {"Ag": 18.7, "Sc": 8.6, "Cr": 7.6, "O": 15.1}}, "structure": {"cell": {"a": 7.08, "b": 8.684, "c": 4.919, "beta": 102.07}, "sites": [["Ag", "2a", 0, 0, 0], ["Sc", "2a", 0, 0.6125, 0], ["Cr", "4c", 0.212, 0.2785, 0.4159], ["O", "2b", 0, 0.2071, 0.5], ["O", "4c", 0.1219, 0.7871, 0.2852], ["O", "4c", 0.1645, 0.444, 0.2475], ["O", "4c", 0.2307, 0.6395, 0.8001]], "relaxed_in": "r²SCAN+U (U = 1 eV on Cr)", "starting_structure": "a calculated one from the Open Quantum Materials Database"}, "ground_state": {"method": "r²SCAN+U", "program": "our DFT code", "energy_above_hull_meV_per_atom": 79, "magnetic_order": "ferromagnetic"}, "notes_on_the_results": {"notes": ["The remaining notes are on the crystal's structure and ground state.", "The crystal comes out as a metal with its U, which suits insulators: a U favours moments, and an order of charges or orbitals that would open a gap can be missed."]}, "run_times": {"this_property": ["Our DFT code, r²SCAN+U single point with Bader charges (11 atoms, 768 k-points, spin-polarised): 64 s on 16 vCPUs (AMD EPYC)."]}}